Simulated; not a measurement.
{"formula": "Cs2Co2Cl7", "space_group": "C2/m", "property": "relaxed structure and formation energy", "method": {"name": "r²SCAN+U+rVV10 (U = 2.3 eV on Co)", "program": "dft", "known_error": "On oxides and halides with a U in our tests, it missed measured formation enthalpies by 0.03 eV per atom and volumes by 2% on average. Its competing phases and elements may have used any of our builds. Put on one zero, their energies agreed within 0.13 meV per atom in nine of ten, but about one magnetic run in fifty ended in another state."}, "notes": ["A learned potential took the relaxation's first steps, and DFT finished it. No distortion of lower symmetry was looked for, except any that an order of spins or orbitals brings, so the crystal may be unstable against one.", "The hull is built from a list of measured and predicted phases of these elements, in the same method. Most of those were relaxed by a learned potential and then loosely by DFT, which in a few left the potential's cell as it was.", "The energies of the metals with a U, and of O₂, F₂ and Cl₂, each have a shift that is fitted to measured formation enthalpies.", "A label such as Cl1 counts that element's sites, in the structure's order.", "The formation energy is relative to bcc Cs, Co's fitted energy and Cl₂'s fitted energy.", "Our list of phases has no other structure of this formula, so none was compared.", "r²SCAN+U+rVV10 can choose the wrong magnetic order, or give one to a crystal that really has none."], "caution": "Some of these results are doubtful; see the notes after them.", "structure": {"cell": {"a": 9.361, "b": 10.999, "c": 6.569, "beta": 97.75}, "sites": [["Cs", "4g", 0, 0.2098, 0], ["Co", "4i", 0.2532, 0, 0.5163], ["Cl", "2c", 0, 0, 0.5], ["Cl", "4i", 0.3192, 0, 0.8511], ["Cl", "8j", 0.3147, 0.1594, 0.3435]], "relaxed_in": "r²SCAN+U+rVV10 (U = 2.3 eV on Co)", "before_relaxation": {"source": "a calculated one from the Alexandria database", "space_group": "C2/m", "cell": {"a": 10.454, "b": 12.985, "c": 6.62, "beta": 97.69}, "sites": [["Cs", "4g", 0, 0.2895, 0], ["Co", "4i", 0.2114, 0, 0.4471], ["Cl", "2c", 0, 0, 0.5], ["Cl", "4i", 0.329, 0, 0.7478], ["Cl", "8j", 0.2443, 0.1407, 0.276]]}}, "values": {"formation_energy_eV_per_atom": -1.339, "energy_above_hull_meV_per_atom": 135, "band_gap_eV": 0.0, "states_at_fermi_level_per_eV_per_atom": 0.56, "unenhanced_sommerfeld_coefficient_mJ_per_K2_per_mol_of_atoms": 1.32, "density_g_per_cm3": 3.13, "volume_Å3_per_atom": 30.46, "magnetic_order": "antiferromagnetic", "kind_of_order_is_decided_in_this_method": true, "net_moment_μB_per_formula_unit": 0.0, "dimensions_of_bonding": 3, "is_polar": false, "nearest_neighbours_Å": {"Co–Cl": 2.2, "Cs–Cl": 3.35}, "neighbours": {"Cs": "10 Cl at 3.35 to 4.01 Å [2 more Cl at 4.65 Å]", "Co": "4 Cl (1 at 2.20, 2 at 2.21 and 1 at 2.36 Å) [CoCl₄ tetrahedron, angles 101 to 117°]", "Cl1": "2 Co at 2.36 Å (180° apart) and 4 Cs at 4.01 Å", "Cl2": "1 Co at 2.20 Å and 4 Cs (2 at 3.68 and 2 at 4.00 Å)", "Cl3": "1 Co at 2.21 Å and 2 Cs at 3.35 and 3.50 Å"}, "lowest_mixture_of_other_formulas": [{"formula": "CsCoCl3", "space_group": "P6_3/mmc", "share_of_atoms": 0.758, "formation_energy_eV_per_atom": -1.615, "structure_is_from": "the Materials Project"}, {"formula": "CsCl4", "space_group": "P2_1/c", "share_of_atoms": 0.151, "formation_energy_eV_per_atom": -1.016, "structure_is_by_analogy": true}, {"formula": "CoCl2", "space_group": "R-3m", "share_of_atoms": 0.091, "formation_energy_eV_per_atom": -1.06, "structure_is_from": "the Materials Project"}], "energy_above_that_mixture_meV_per_atom": 135}, "notes_on_the_results": {"notes": ["The states at the Fermi level are averaged over about 0.1 eV. Its bands overlap so little that this average may be what gives it most of them, so they and the Sommerfeld coefficient are only rough.", "The crystal's relaxation moved far from the starting structure.", "Through its 4 Cl, Co shares a corner with 1 Co (Co–Cl–Co 180°). That count leaves out Cs.", "Occupations of the d shells' natural orbitals, out of 1 for each spin, with U = 2.3 eV on Co: Co, majority 1.00 × 4, 0.99 and minority 1.00, 0.80, 0.18, 0.16, 0.11.", "The electrons with a U may settle in several states, and this is the lowest that a search found in this cell.", "Any gap is under 0.05 eV, as the valence and conduction bands touch or nearly do. They are at most 0.02 eV apart.", "The crystal comes out as a metal with its U, which suits insulators: a U favours moments, and an order of charges or orbitals that would open a gap can be missed."]}, "run_times": {"relaxation_and_ground_state": ["The learned potential PET-OMat, first guess at the structure, which DFT may not use (11 atoms): 9 s on 4 vCPUs (AMD EPYC).", "r²SCAN+U+rVV10 single point, 6 runs: from 16 s (11 atoms, 80 k-points, light settings) to 25 s (11 atoms, 24 k-points, spin-polarised) on 4 vCPUs (Intel Xeon), summing to 2.0 min.", "r²SCAN+U+rVV10 single point, 25 runs (spin-polarised): from 10 s (11 atoms, 108 k-points, light settings) to 75 s (22 atoms, 54 k-points, light settings) on 16 vCPUs, summing to 13 min.", "r²SCAN+U+rVV10 search for the lowest filling of the orbitals, 2 runs (spin-polarised, light settings): 56 s (22 atoms, 4 k-points) and 9.8 min (11 atoms, 8 k-points) on 4 vCPUs (Intel Xeon).", "r²SCAN+U+rVV10 relaxation, 2 runs (11 atoms, spin-polarised): 32 s (128 k-points, 2 steps) and 62 s (90 k-points, 12 steps) on 16 vCPUs (Intel Xeon).", "r²SCAN+U+rVV10 single point with band energies (22 atoms, 144 k-points, bands at 117 k-points, spin-polarised): 2.5 min on 16 vCPUs (Intel Xeon).", "Together these used 5.3 vCPU-hours."]}}